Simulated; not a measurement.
{"formula": "VCoGe", "space_group": "F-43m", "property": "elastic stiffness", "method": {"name": "r²SCAN, from the stresses under strains of about 1% with the atoms relaxed, at 0 K", "program": "dft", "known_error": "In our tests of r²SCAN on semiconductors and insulators without moments, the bulk modulus was typically 6% from the measured one (167 crystals), and the shear modulus 4%, mostly too high (57)."}, "notes": ["The constants are the independent ones, in Voigt's notation.", "The first three moduli are a polycrystal's, as Hill's means of Reuss's and Voigt's bounds, and they give the sound speeds and the Debye temperature. The hydrostatic bulk modulus is a single crystal's, in the limit of zero pressure. The minimum conductivity is Cahill's estimate of what vibrations alone would carry in the same solid fully disordered, at high temperature, and isn't the crystal's.", "An elastically stable crystal can still have unstable vibrations.", "The remaining notes are on the crystal's structure and ground state.", "In an intermetallic compound, boride, carbide or silicide of a transition metal, the gap in r²SCAN can be too wide as well as too narrow."], "structure": {"cell": {"a": 5.469}, "sites": [["V", "4a", 0, 0, 0], ["Co", "4c", 0.25, 0.25, 0.25], ["Ge", "4b", 0.5, 0.5, 0.5]], "relaxed_in": "r²SCAN", "starting_structure": "a calculated one from the Open Quantum Materials Database"}, "values": {"bulk_modulus_GPa": 194, "shear_modulus_GPa": 99.8, "young_modulus_GPa": 256, "poisson_ratio": 0.28, "elastically_stable": true, "elastic_constants_GPa": {"C11": 321, "C12": 130, "C44": 103}, "density_g_per_cm3": 7.41, "hydrostatic_bulk_modulus_GPa": 194, "bulk_modulus_bounds_GPa": [194, 194], "shear_modulus_bounds_GPa": [99.8, 99.9], "universal_anisotropy_index": 0.01, "bulk_over_shear_modulus": 1.94, "young_moduli_along_x_y_z_GPa": [246, 246, 246], "linear_compressibilities_along_x_y_z_per_TPa": [1.72, 1.72, 1.72], "longitudinal_sound_speed_km_per_s": 6.64, "transverse_sound_speed_km_per_s": 3.67, "mean_sound_speed_km_per_s": 4.09, "debye_temperature_K": 510, "minimum_lattice_thermal_conductivity_W_per_m_K": 1.4}, "ground_state": {"method": "r²SCAN", "program": "dft", "energy_above_hull_meV_per_atom": 0, "magnetic_order": "none"}, "run_times": {"this_property": ["r²SCAN relaxation in a fixed cell for the elastic constants, 2 runs (3 atoms, 11×11×11 k-mesh): 15 s (3 steps) and 23 s (4 steps) on 4 vCPUs (AMD EPYC)."]}}